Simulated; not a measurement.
{"material": "Pd2ZrAl", "structure_type": "Heusler", "space_group": "Fm-3m (225)", "method": "Plane-wave PAW DFT, on a perfect, fully ordered crystal. r²SCAN, PBEsol and RPBE each relaxed it at 0 K within its space group, and searched its primitive cell for a lower electronic or magnetic state. Each keeps its own lattice. The main method is r²SCAN, whose lattice and moments any further method takes, with no such search. Spin–orbit coupling is left out unless it's named. The linearised Boltzmann equation was solved with harmonic phonons and their couplings from density-functional perturbation theory. It leaves out thermal expansion, anharmonicity, defects, and scattering by other electrons or by spins. A mean resistivity is that of the mean conductivity. A mean free path is the Fermi surface's ρλ over the resistivity, unless it's weighted by the current.", "lab_check": "This method missed its lab check. At room temperature the main method differed from the measured phonon-limited resistivities of 10 compounds by a factor of 1.6 on average (7 too low). Studies of one compound can differ by 70%. It differed from 16 less certain values, most of which include defects' resistance, by a factor of 1.9 on average (15 too low).", "conventional_cell_by_method": {"r²SCAN": {"a_A": 6.4233}, "PBEsol": {"a_A": 6.3841}, "RPBE": {"a_A": 6.5064}}, "primitive_cell_in_r²SCAN": {"vectors_A": [[0.0, 3.2117, 3.2117], [3.2117, 0.0, 3.2117], [3.2117, 3.2117, 0.0]], "fractional_sites": [["Zr", 0.5, 0.5, 0.5], ["Al", 0.0, 0.0, 0.0], ["Pd", 0.75, 0.75, 0.75], ["Pd", 0.25, 0.25, 0.25]]}, "doubts": ["Some of these results are doubtful; see the notes after them."], "no_result_at_295_K": {"r²SCAN": "Its harmonic phonons have imaginary modes, of up to 5.9i meV, beside which the resistivity has no converged value. With any such modes left out, the bulk's mean came to 133 µΩ cm at 295 K, which may be far off.", "PBEsol": "Its harmonic phonons have imaginary modes, of up to 6.4i meV, beside which the resistivity has no converged value. With any such modes left out, the bulk's mean came to 136 µΩ cm at 295 K, which may be far off.", "RPBE": "Its harmonic phonons have imaginary modes, of up to 5i meV, beside which the resistivity has no converged value. With any such modes left out, the bulk's mean came to 151 µΩ cm at 295 K, which may be far off.", "r²SCAN with spin–orbit coupling": "Its harmonic phonons have imaginary modes, of up to 5.9i meV, beside which the resistivity has no converged value. With any such modes left out, the bulk's mean came to 136 µΩ cm at 295 K, which may be far off."}, "no_result_at_373_K": {"r²SCAN": "Its harmonic phonons have imaginary modes, of up to 5.8i meV, beside which the resistivity has no converged value. With any such modes left out, the bulk's mean came to 167 µΩ cm at 373 K, which may be far off.", "PBEsol": "Its harmonic phonons have imaginary modes, of up to 6.3i meV, beside which the resistivity has no converged value. With any such modes left out, the bulk's mean came to 171 µΩ cm at 373 K, which may be far off.", "RPBE": "Its harmonic phonons have imaginary modes, of up to 4.9i meV, beside which the resistivity has no converged value. With any such modes left out, the bulk's mean came to 197 µΩ cm at 373 K, which may be far off.", "r²SCAN with spin–orbit coupling": "Its harmonic phonons have imaginary modes, of up to 5.8i meV, beside which the resistivity has no converged value. With any such modes left out, the bulk's mean came to 171 µΩ cm at 373 K, which may be far off."}, "no_result_at_673_K": {"r²SCAN": "Its harmonic phonons have imaginary modes, of up to 5.3i meV, beside which the resistivity has no converged value. With any such modes left out, the bulk's mean came to 319 µΩ cm at 673 K, which may be far off.", "PBEsol": "Its harmonic phonons have imaginary modes, of up to 5.8i meV, beside which the resistivity has no converged value. With any such modes left out, the bulk's mean came to 330 µΩ cm at 673 K, which may be far off.", "RPBE": "Its harmonic phonons have imaginary modes, of up to 4.4i meV, beside which the resistivity has no converged value. With any such modes left out, the bulk's mean came to 343 µΩ cm at 673 K, which may be far off.", "r²SCAN with spin–orbit coupling": "Its harmonic phonons have imaginary modes, of up to 5.3i meV, beside which the resistivity has no converged value. With any such modes left out, the bulk's mean came to 328 µΩ cm at 673 K, which may be far off."}, "notes_on_the_results": {"doubts": ["In r²SCAN, PBEsol, RPBE and r²SCAN with spin–orbit coupling the program warned that its phonons hadn't converged with their meshes.", "Its lattice has imaginary harmonic phonons at 295 K in r²SCAN, PBEsol, RPBE and r²SCAN with spin–orbit coupling, of up to 6.4i meV. Whether the real crystal keeps this structure wasn't calculated."]}, "run_times": ["r²SCAN relaxation of the crystal, with a search for lower electronic states, in the DFT code (4 atoms): 33 s on 32 vCPUs (AMD EPYC).", "PBEsol relaxation of the crystal, with a search for lower electronic states, in the DFT code (4 atoms): 20 s on 32 vCPUs (AMD EPYC).", "RPBE relaxation of the crystal, with a search for lower electronic states, in the DFT code (4 atoms): 36 s on 32 vCPUs (AMD EPYC).", "r²SCAN phonons and phonon-limited resistivity, in the DFT code, 3 runs (4 atoms): 356 to 1,260 s each on 32 vCPUs (AMD EPYC).", "PBEsol phonons and phonon-limited resistivity, in the DFT code, 2 runs (4 atoms): 246 to 247 s each on 32 vCPUs (AMD EPYC).", "RPBE phonons and phonon-limited resistivity, in the DFT code, 2 runs (4 atoms): 200 to 324 s each on 32 vCPUs (AMD EPYC).", "r²SCAN with spin–orbit coupling phonons and phonon-limited resistivity, in the DFT code, 2 runs (4 atoms): 1,260 to 1,334 s each on 32 vCPUs (AMD EPYC)."]}